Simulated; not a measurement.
{"formula": "K3ZnMn2F9", "space_group": "P-3m1", "property": "effective masses", "method": {"name": "r²SCAN+U without spin–orbit coupling or phonons, as the bare bands' conductivity masses, averaged over each edge's carriers at 300 K", "program": "The DFT code and BoltzTraP2 26.3.1"}, "notes": ["A carrier's mass is the harmonic mean over directions.", "The distance to the next band is the least at one k-point, among the states within 0.1 eV of the edge.", "The moments are held in their order, which a real crystal may have lost at 300 K. Another order, even of nearly the same energy, can halve or double a heavy mass.", "Values are capped at 50 mₑ. A heavier mass is only rough, and the interpolation's noise can make it far too light.", "These masses can depend strongly on the U, and with the same U two codes differed by a quarter in one of our tests. Real carriers in such a crystal may hop as small polarons, which are left out.", "The remaining notes are on the crystal's structure and ground state.", "In our tests on five chlorides and bromides, the gap in r²SCAN with a U was up to 1.5 eV too narrow. We have tested no fluoride, whose gap may be several eV too narrow.", "r²SCAN+U can choose the wrong magnetic order, or give one to a crystal that really has none."], "caution": "Some of these results are doubtful; see the notes after them.", "structure": {"cell": {"a": 5.86, "c": 7.18}, "sites": [["K", "1a", 0, 0, 0], ["K", "2d", "1/3", "2/3", 0.3339], ["Zn", "1b", 0, 0, 0.5], ["Mn", "2d", "1/3", "2/3", 0.8284], ["F", "3e", 0.5, 0, 0], ["F", "6i", 0.1632, 0.8368, 0.662]], "relaxed_in": "r²SCAN+U (U = 1.7 eV on Mn)", "starting_structure": "a calculated one from the Alexandria database"}, "values": {"electron_mass_mₑ": 0.52, "electron_masses_by_direction_mₑ": {"in the ab plane": 0.51, "along c": 0.53}, "electron_density_of_states_mass_mₑ": 0.52, "effective_density_of_conduction_states_at_300_K_per_cm3": 9.3e+18, "conduction_bottom_at": "Γ", "distance_to_the_next_conduction_band_of_its_spin_eV": 1.71, "hole_mass_mₑ": 22, "hole_masses_by_direction_mₑ": {"in the ab plane": 16, "along c": "over 50"}, "hole_density_of_states_mass_mₑ": 31, "effective_density_of_valence_states_at_300_K_per_cm3": 4.3e+21, "valence_top_at": "L", "distance_to_the_next_valence_band_of_its_spin_eV": 0.0}, "ground_state": {"method": "r²SCAN+U", "program": "dft", "energy_above_hull_meV_per_atom": 2, "magnetic_order": "antiferromagnetic"}, "notes_on_the_results": {"notes": ["The valence band comes within 0.02 eV of its top at Γ too.", "Holes, whose edge lies at L: 15.6 mₑ in the ab plane and 100 along c, with a harmonic mean of 21.7. Their band comes within 0.02 eV of that edge at Γ, where the gap counts as direct. Their density-of-states mass, with all bands and valleys, is 30.7 mₑ. At the edge's own wavevector, the next band of its spin lies 0.34 eV lower. Among the states within 0.1 eV of the edge, that vertical distance falls to zero."], "on_the_method": {"known_error": "We have no test on magnets or on bands as narrow as its holes', whose masses depend strongly on the functional and the U, and whose real carriers often hop as small polarons."}}, "run_times": {"this_property": ["r²SCAN+U single point with band energies, 5 runs (15 atoms, 243 k-points, spin-polarised): from 9 s (bands at 38 k-points) to 52 s (bands at 173 k-points) on 16 vCPUs, summing to 2.8 min.", "BoltzTraP2, band interpolation and Boltzmann transport (15 atoms, 6 bands, 244 irreducible k-points): 5 s on 4 vCPUs (AMD EPYC).", "Together these used 45 vCPU-minutes."]}}